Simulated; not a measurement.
{"formula": "C15H16O2S", "space_group": "P-1", "property": "relaxed structure and formation energy", "method": {"name": "r²SCAN+rVV10", "program": "dft", "known_error": "On molecular and organic crystals with hydrogen in our tests, none with a Hubbard U, it put 14 formation energies 0.1 eV per atom below their measured enthalpies, and made volumes 5% too small, on average. Its competing phases and elements may have used any of our builds. Put on one zero, their energies agreed within 0.13 meV per atom in nine of ten, but about one magnetic run in fifty ended in another state."}, "notes": ["The hull is built from a list of measured and predicted phases of these elements, in the same method. Most of those were relaxed by a learned potential and then loosely by DFT, which in a few left the potential's cell as it was.", "The formation energy leaves out zero-point energy, which matters with so much hydrogen.", "The cohesive energy is relative to free atoms, and not to free molecules.", "An organic compound can lie far above the hull and still keep, since its bonds change only over high barriers.", "The groups are judged by their atoms' distances, and leave out bonds to metals.", "A label such as C1 counts that element's sites, in the structure's order.", "The formation energy is relative to graphite, H₂ molecules, O₂ molecules and orthorhombic S₈.", "Our list of phases has no other structure of this formula, so none was compared.", "In a crystal of molecules, the gap in r²SCAN+rVV10 was typically 35 to 45% narrower than by G₀W₀ in our tests."], "structure": {"cell": {"a": 6.917, "b": 8.642, "c": 10.465, "alpha": 91.65, "beta": 99.81, "gamma": 95.59}, "sites": [["C", "2i", 0.0263, 0.2976, 0.0504], ["C", "2i", 0.0953, 0.885, 0.7946], ["C", "2i", 0.0804, 0.2265, 0.182], ["C", "2i", 0.1175, 0.5074, 0.2747], ["C", "2i", 0.1338, 0.3509, 0.2921], ["C", "2i", 0.1523, 0.7787, 0.3591], ["C", "2i", 0.1743, 0.6171, 0.379], ["C", "2i", 0.2046, 0.3064, 0.4176], ["C", "2i", 0.2521, 0.5698, 0.5036], ["C", "2i", 0.2574, 0.1331, 0.1775], ["C", "2i", 0.2665, 0.4109, 0.5246], ["C", "2i", 0.3425, 0.3537, 0.651], ["C", "2i", 0.3765, 0.2021, 0.6788], ["C", "2i", 0.4525, 0.183, 0.8106], ["C", "2i", 0.4761, 0.3195, 0.8839], ["H", "2i", 0.0088, 0.7951, 0.0257], ["H", "2i", 0.0652, 0.9373, 0.7004], ["H", "2i", 0.103, 0.6383, 0.9535], ["H", "2i", 0.0616, 0.5499, 0.1806], ["H", "2i", 0.1273, 0.9793, 0.8695], ["H", "2i", 0.0883, 0.808, 0.2599], ["H", "2i", 0.1484, 0.3761, 0.0278], ["H", "2i", 0.227, 0.8238, 0.7977], ["H", "2i", 0.2124, 0.1835, 0.433], ["H", "2i", 0.2215, 0.0465, 0.0964], ["H", "2i", 0.2821, 0.7779, 0.5659], ["H", "2i", 0.2953, 0.0717, 0.2666], ["H", "2i", 0.349, 0.1075, 0.6059], ["H", "2i", 0.3873, 0.2093, 0.1643], ["H", "2i", 0.4874, 0.0728, 0.8499], ["H", "2i", 0.4693, 0.662, 0.0133], ["O", "2i", 0.1985, 0.8836, 0.4454], ["O", "2i", 0.3116, 0.6752, 0.6016], ["S", "2i", 0.4063, 0.4712, 0.7921]], "relaxed_in": "r²SCAN+rVV10", "before_relaxation": {"source": "a measured one from the Crystallography Open Database", "space_group": "P-1", "cell": {"a": 7.202, "b": 8.937, "c": 10.922, "alpha": 91.5, "beta": 107.69, "gamma": 93.25}, "sites": [["C", "2i", 0.0331, 0.3042, 0.0617], ["C", "2i", 0.0816, 0.8724, 0.7998], ["C", "2i", 0.0927, 0.2304, 0.1916], ["C", "2i", 0.1403, 0.4992, 0.2895], ["C", "2i", 0.1504, 0.3476, 0.3054], ["C", "2i", 0.1769, 0.7611, 0.3738], ["C", "2i", 0.1912, 0.6013, 0.3952], ["C", "2i", 0.2152, 0.3004, 0.4308], ["C", "2i", 0.2573, 0.5507, 0.5206], ["C", "2i", 0.2655, 0.1362, 0.1975], ["C", "2i", 0.2702, 0.3967, 0.5406], ["C", "2i", 0.3408, 0.335, 0.6694], ["C", "2i", 0.3726, 0.1835, 0.6953], ["C", "2i", 0.44, 0.1649, 0.8312], ["C", "2i", 0.4584, 0.2933, 0.901], ["H", "2i", 0.0017, 0.7735, 0.0079], ["H", "2i", 0.0443, 0.9239, 0.7187], ["H", "2i", 0.0795, 0.6365, 0.9446], ["H", "2i", 0.0979, 0.5352, 0.2051], ["H", "2i", 0.1191, 0.9468, 0.8721], ["H", "2i", 0.135, 0.804, 0.287], ["H", "2i", 0.1425, 0.37, 0.0544], ["H", "2i", 0.1922, 0.8119, 0.8032], ["H", "2i", 0.2226, 0.1957, 0.4426], ["H", "2i", 0.2283, 0.0616, 0.1254], ["H", "2i", 0.292, 0.726, 0.593], ["H", "2i", 0.3026, 0.0851, 0.2788], ["H", "2i", 0.354, 0.109, 0.64], ["H", "2i", 0.3763, 0.2017, 0.192], ["H", "2i", 0.4688, 0.0706, 0.8682], ["H", "2i", 0.496, 0.697, 0.0125], ["O", "2i", 0.2186, 0.8609, 0.4593], ["O", "2i", 0.3088, 0.6482, 0.624], ["S", "2i", 0.399, 0.4427, 0.8099]]}}, "values": {"formation_energy_eV_per_atom": -0.152, "energy_above_hull_meV_per_atom": 150, "cohesive_energy_eV_per_atom": 4.91, "band_gap_eV": 2.15, "gap_is_direct": false, "least_direct_gap_eV": 2.22, "density_g_per_cm3": 1.41, "volume_Å3_per_atom": 9.01, "magnetic_order": "none", "covalent_groups_of_non_metals_per_formula_unit": {"C15H16O2S": 1}, "dimensions_of_bonding": 0, "is_polar": false, "nearest_neighbours_Å": {"H–O": 1.0, "C–H": 1.08, "C–O": 1.24, "C–C": 1.37, "C–S": 1.71}, "neighbours": {"C1, C2 and C10": "3 H at 1.09 Å and 1 C at 1.53 to 1.54 Å", "C3": "4 C (3 at 1.53 and 1 at 1.54 Å)", "C4, C8, C13 and C14": "1 H at 1.08 Å and 2 C at 1.37 to 1.41 Å (C–C–C 113 to 124°)", "C5, C7 and C11": "3 C at 1.38 to 1.53 Å", "C6": "1 H at 1.10 Å, 1 O at 1.24 Å and 1 C at 1.44 Å (O–C–C 124°)", "C9": "1 O at 1.33 Å and 2 C at 1.41 Å", "C12": "2 C at 1.38 and 1.46 Å (127° apart) and 1 S at 1.73 Å", "C15": "1 H at 1.08 Å, 1 C at 1.37 Å and 1 S at 1.71 Å (C–C–S 112°)", "H1, H2, H3, H4, H5, H6, H7, H8, H9, H10, H12, H13, H14, H15 and H16": "1 C at 1.08 to 1.10 Å", "H11": "1 O at 1.00 Å, facing 1 O at 1.64 Å (O–H···O 151°)", "O1": "1 C at 1.24 Å", "O2": "1 H at 1.00 Å and 1 C at 1.33 Å", "S": "2 C at 1.71 and 1.73 Å (93° apart)"}, "lowest_mixture_of_other_formulas": [{"formula": "CH4", "space_group": "I-43m", "share_of_atoms": 0.441, "formation_energy_eV_per_atom": -0.258, "structure_is_from": "the Materials Project"}, {"formula": "C", "share_of_atoms": 0.353}, {"formula": "H2O", "space_group": "R-3", "share_of_atoms": 0.176, "formation_energy_eV_per_atom": -1.067, "structure_is_from": "the Materials Project"}, {"formula": "S", "share_of_atoms": 0.029}], "energy_above_that_mixture_meV_per_atom": 150}, "measured": ["The calculation began from the structure of COD 2228175 (Wang et al., Acta Crystallographica E, 2010, doi:10.1107/S1600536810030382)."], "notes_on_the_results": {"notes": ["DFT reaches this structure both by itself and after a learned potential has taken the relaxation's first steps. No distortion of lower symmetry was looked for, except any that an order of spins or orbitals brings, so the crystal may be unstable against one.", "Its volume ends 8% smaller than in the measured structure from which it began. The calculation leaves out thermal and zero-point expansion.", "The strongest bonds, judged by their lengths, form separate C₁₅H₁₆O₂S groups, and the shortest contact between those is H–H at 2.34 Å. Between atoms other than H it is C–O at 3.31 Å.", "No moments survive from a start with parallel spins.", "The band gap is indirect, from the zone-boundary point k = (0, 0.5, −0.5) to the zone-boundary point k = (0.5, −0.5, 0). The least direct gap lies at the zone-boundary point k = (0.5, −0.5, 0). Here k is in the reciprocal axes of the conventional cell."]}, "run_times": {"relaxation_and_ground_state": ["The learned potential PET-MAD, first guess at the structure, which DFT may not use (68 atoms): 43 s on 4 vCPUs (AMD EPYC).", "r²SCAN+rVV10 single point, 2 runs (68 atoms, 18 k-points, spin-polarised): 14 to 18 s each on 16 vCPUs (AMD EPYC).", "r²SCAN+rVV10 relaxation, 7 runs (68 atoms): from 7 s (18 k-points, 2 steps) to 51 s (18 k-points, 16 steps) on 16 vCPUs (AMD EPYC), summing to 2.5 min.", "r²SCAN+rVV10 single point with band energies, 3 runs (68 atoms, 18 k-points): from 12 s (bands at 30 k-points) to 24 s (bands at 96 k-points) on 16 vCPUs (AMD EPYC), summing to 57 s.", "Together these used 67 vCPU-minutes."]}}